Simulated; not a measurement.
{"formula": "ZnS", "space_group": "F-43m", "property": "point defect", "of": {"defect": "N on S's site"}, "method": {"name": "HSE06 supercell at one k-point, with the atoms relaxed from where r²SCAN left them after a search in PBEsol, and corrected for its size", "program": "VASP 6.6.1, with our DFT code for the band gap and the permittivities, and pydefect 0.10.1 for the correction", "known_error": "Only two deep acceptors' levels were checked, which were 0.06 and 0.13 eV deeper than measured; it binds localised holes less deeply than our study in r²SCAN, by up to 2 eV in the widest gaps; those tests had no relaxation in the hybrid."}, "notes": ["Only the nearest neighbours are listed, so longer bonds may be left out.", "The remaining notes are on the crystal's structure and ground state.", "The gap in r²SCAN is typically 20 to 30% too narrow, by our tests."], "caution": "Some of these results are doubtful; see the notes after them.", "values": {"host_band_gap_eV": 3.37, "stable_charges": [2, 1, 0, -1], "further_charges_may_be_stable": true, "transition_levels": [{"charges": "+2/+1", "above_valence_band_eV": 0.02, "below_conduction_band_eV": 3.35}, {"charges": "+1/0", "above_valence_band_eV": 0.07, "below_conduction_band_eV": 3.3}, {"charges": "0/-1", "above_valence_band_eV": 0.33, "below_conduction_band_eV": 3.04}], "capture_of_a_carrier": {"charge_before": 0, "captures": "electron", "zero_phonon_line_eV": 3.04, "relaxation_energy_eV": 0.5, "mean_phonon_energy_meV": 35, "huang_rhys_factor": 14.4, "classical_barrier_to_nonradiative_capture_eV": 3.25, "emission_peak_if_radiative_eV": 2.55, "emission_width_at_300_K_eV": 0.4}}, "structure": {"cell": {"a": 5.39}, "sites": [["Zn", "4a", 0, 0, 0], ["S", "4c", 0.25, 0.25, 0.25]], "relaxed_in": "r²SCAN", "starting_structure": "a measured one from the Crystallography Open Database"}, "ground_state": {"method": "r²SCAN", "program": "our DFT code", "energy_above_hull_meV_per_atom": 0, "magnetic_order": "none"}, "notes_on_the_results": {"notes": ["Charges from +3 to −1 were calculated, in a supercell of 54 atoms whose images lie 11.4 Å apart. There, at one mean-value k-point, away from Γ, VASP relaxed 14 defect structures with PBEsol, and then, with r²SCAN, the best at each charge that the defect held. A relaxation stops, often at its first step in the second functional, once it is predicted to gain under 4 meV more in the first or 8 meV in the second, and that gain is counted. One that runs out of steps may have up to 50 meV left. The size correction (after Kumagai and Oba) uses a static permittivity of 8.5.", "VASP then relaxed the perfect cell and six of the defect's structures in HSE06, on the same lattice. The perfect cell's atoms hardly moved. The valence-band top is the perfect cell's highest level, moved by r²SCAN's step from its k-point to the true top, and the gap of 3.4 eV is HSE06's by our DFT code.", "With r²SCAN, VASP also ran the states that are stable or nearly so in a larger supercell, of 128 atoms whose images lie 15.2 Å apart, but at a charge of 0, a carrier that was held in the first cell didn't stay localised there. So they all keep the first cell's energies, of which that state's is less sure than usual.", "As the Fermi level rises through the gap, the defect's charge goes from +2 to +1, then 0, then −1. (+2/+1) lies 0.02 eV above the valence-band top and 3.35 eV below the conduction-band bottom. (+1/0) lies 0.07 eV above the valence-band top and 3.30 eV below the conduction-band bottom. (0/−1) lies 0.33 eV above the valence-band top and 3.04 eV below the conduction-band bottom.", "Counting from the valence-band top, the study from r²SCAN's energies, in the same gap, has (0/−1) at 0.44 eV. That study's energy at a charge of 0 isn't plain r²SCAN's, whose self-interaction tends to spread a carrier. The trapped hole's energy is taken from its orbital, as calculated in the same structure without that carrier. Not all of that study's levels are settled.", "At a charge of −1, it has 4 Zn at 1.97 Å, where S had 4 Zn at 2.33 Å. At a charge of 0, with one unpaired electron and 54% of the atoms' spin on one N, it has 4 Zn at 1.99 to 2.20 Å, where S had 4 Zn at 2.33 Å. At a charge of +1, it has 1 S at 1.81 Å and 3 Zn at 2.02 to 2.05 Å, where S had 4 Zn at 2.33 Å, and lies 1.1 Å off the site, and one S atom has moved 1.0 Å towards the defect's site. At a charge of +2, with one unpaired electron and 83% of the atoms' spin on one N and one S, it has 1 S at 1.66 Å and 3 Zn at 2.14 to 2.30 Å, where S had 4 Zn at 2.33 Å, and lies 1.2 Å off the site, and one S atom has moved 1.2 Å towards the defect's site.", "In HSE06 some of the charge is in a band at a charge of +3, so that state is left out.", "The defect's own relaxation in HSE06 gained 0.04 eV at +2, 0.01 eV at +1, 0.02 eV at 0 and 0.00 eV at −1. With self-interaction taken out, the study in r²SCAN traps a hole 0.44 eV from the valence-band top, at a charge of 0. Methods can differ by half an eV or more on such a carrier, even on one structure.", "At a charge of 0 the defect can capture an electron from the conduction-band bottom, which frees 3.04 eV. The atoms then move, by 2.0 amu^½ Å in mass-weighted distance, and give 0.50 eV to phonons, so the emission peaks at 2.55 eV. Of that relaxation, 0.13 eV is the correction for the cell's size, mostly for the ions' polarisation beyond it. The motion and its forces are only those within the cell. By the forces that set off that motion, the phonons' mean energy is 35 meV, and so the Huang–Rhys factor is 14. That makes the band 0.31 eV wide at half its height in the cold, and 0.40 eV at 300 K. The two states' parabolas cross 3.3 eV up, which is the classical barrier to capture without light. Any error in HSE06's gap passes into these energies. Stiff modes rule the phonons' mean energy, so the Huang–Rhys factor is a lower bound. In our one test, HSE06 put the emission of C in GaN 0.6 eV too low.", "That near the valence-band top, and at so high a charge, (+2/+1) may not lie in the gap at all, given the error of the correction for the cell's size.", "No starting structure put a second hole into the first one's distortion, so a state with two may lie lower than any here, which would deepen its level or add one.", "The charge +1 is stable by only 0.03 eV, which is within this method's error, so it may not be stable at all. HSE06 often makes so wide a gap too narrow, by a few tenths of an eV or, in the widest, by over 2 eV, so levels may lie further from one edge or both than is given, and one just inside the true gap may be missed."]}, "run_times": {"this_property": ["Our DFT code, r²SCAN single point (2 atoms, 6×6×6 k-mesh): 4 s on 4 vCPUs (AMD EPYC).", "Our DFT code, HSE06 single point (2 atoms, 6×6×6 k-mesh): 4 s on 16 vCPUs (AMD EPYC).", "Our DFT code, r²SCAN single point with band energies (2 atoms, 432 k-points, bands at 4 k-points): 3 s on 4 vCPUs (AMD EPYC).", "Our DFT code, r²SCAN DFPT Γ-point phonons, permittivity and Born charges with their ground state (2 atoms, 7×7×7 k-mesh, 7×7×7 k-mesh for the density and further k-points of its own for the field's response): 7 s on 4 vCPUs (AMD EPYC).", "pydefect, finite-size charge corrections, 27 runs: 1 to 4 s each on 4 vCPUs, summing to 58 s.", "Its runs, timed or not, include those on the perfect crystal, and the semilocal search for the defect's structures."]}}